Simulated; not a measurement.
{"formula": "K2Hg2Te2Se", "space_group": "C2/m", "property": "effective masses", "method": {"name": "r²SCAN+rVV10 without spin–orbit coupling or phonons, as the bare bands' conductivity masses, averaged over each edge's carriers at 300 K", "program": "The DFT code and BoltzTraP2 26.3.1", "known_error": "In our tests against HSE06 with spin–orbit coupling, r²SCAN's mean masses were 8% off for the electrons of 12 semiconductors and 13% off for the holes of nine, which were mostly too light."}, "notes": ["A carrier's mass is the harmonic mean over directions.", "The distance to the next band is the least at one k-point, among the states within 0.1 eV of the edge.", "Spin–orbit coupling on its heavy atoms can change the masses markedly.", "Coordinates of k are in the reciprocal axes of the conventional cell.", "The remaining notes are on the crystal's structure and ground state.", "Without spin–orbit coupling, a narrow gap in r²SCAN+rVV10 of a compound of Sb, Te, Hg or Tl can be too wide as well as too narrow.", "With spin–orbit coupling a gap in r²SCAN+rVV10 is usually too narrow, so it needn't be nearer the real one than the gap without."], "values": {"electron_mass_mₑ": 0.27, "electron_masses_by_direction_mₑ": {"along b": 0.16, "normal to the bc plane": 0.22, "along c": 2.4}, "electron_density_of_states_mass_mₑ": 0.62, "effective_density_of_conduction_states_at_300_K_per_cm3": 1.2e+19, "conduction_bottom_at": "near k = (0.76, 0, 0.22)", "distance_to_the_next_conduction_band_eV": 1.64, "hole_mass_mₑ": 0.86, "hole_masses_by_direction_mₑ": {"along b": 0.34, "normal to the bc plane": 2.9, "along c": 4.6}, "hole_density_of_states_mass_mₑ": 2.4, "effective_density_of_valence_states_at_300_K_per_cm3": 9.4e+19, "valence_top_at": "Γ", "distance_to_the_next_valence_band_eV": 0.0}, "structure": {"cell": {"a": 15.144, "b": 4.58, "c": 8.391, "beta": 124.4}, "sites": [["K", "4i", 0.4449, 0, 0.1967], ["Hg", "4i", 0.2007, 0, 0.2974], ["Te", "4i", 0.1739, 0, 0.6359], ["Se", "2a", 0, 0, 0]], "relaxed_in": "r²SCAN+rVV10", "starting_structure": "a calculated one from the Alexandria database"}, "ground_state": {"method": "r²SCAN+rVV10", "program": "dft", "energy_above_hull_meV_per_atom": 45, "magnetic_order": "none"}, "run_times": {"this_property": ["r²SCAN+rVV10 single point with band energies, 6 runs (7 atoms, 108 k-points): from 5 s (bands at 64 k-points) to 15 s (bands at 320 k-points) on 16 vCPUs, summing to 69 s.", "r²SCAN+rVV10 single point with band energies (7 atoms, 108 k-points, bands at 2 k-points): 13 s on 4 vCPUs (Intel Xeon).", "BoltzTraP2, band interpolation and Boltzmann transport (7 atoms, 4 bands, 650 irreducible k-points): 22 s on 4 vCPUs (AMD EPYC).", "Together these used 21 vCPU-minutes."]}}